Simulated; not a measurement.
{"material": "amorphous Ba₂In₂O₅ on 4H-SiC", "family": "amorphous insulators on GaN and silicon carbide", "design": {"channel": "4H-SiC", "host": "In", "guest": "Ba", "share": 0.5, "nitrogen": 0}, "what": "one cell of amorphous Ba₂In₂O₅", "formula": "Ba22In22O55", "method": "Quenched from the melt with the learned potential PET-MAD, which also gave the vibrations, and relaxed with its cell in r²SCAN (our DFT code). The gap with vibrations is from one snapshot, so its difference from the gap at rest is noisy. A gap is at Γ. It passes over one filled level for every 20 anions, and up to as many empty ones that are spread over fewer than ten atoms. The optical permittivity is from r²SCAN in VASP.", "check_against_measurements": {"summary": "Barriers for holes were compared with 18 photoemission values from three groups, mostly of simple oxides on GaN. A change of insulator within one group's values was 0.63 eV off, against 1.03 eV for predicting no change, but among the metal oxides alone it was hardly better than predicting no change. Barriers for electrons failed the same check (1.6 eV off, no better than no change), and oxynitrides, the interface's own dipole and the other properties are unchecked.", "properties": {"barrier for holes": {"bar": "missed, with an error in a change of 0.63 eV, where 0.5 was allowed and predicting no change gives 1.03", "least_change_taken_as_resolved": "0.65 eV"}}, "failed": {"barrier for electrons": "an error in a change of 1.63 eV, against a bar of 0.50 and 1.60 for predicting no change"}}, "caveats": ["The hybrid's gaps of these glasses can miss those of real films by about 2 eV either way. Silica's is 9.9 eV against a measured 8.9 (Afanas'ev and Stesmans, 2000), and MgO's barriers on GaN are 2.3 eV for holes and 0.1 for electrons, against a measured 1.2 and 2.8 (Supardan and colleagues, 2019)."], "caution": "Some of these results are doubtful; see the notes after them.", "quench_ps": 13.8, "partly_crystallised": false, "density_g_cm3": 5.596, "optical_permittivity_zz": 3.67, "gap_ev": {"r2scan": 2.05, "hse06": 3.004, "dielectric_dependent_pbe0": 3.925, "dielectric_dependent_pbe0_with_vibrations": 3.76}, "cations": {"Ba": {"anions_around": 5.409, "median_bond_angstrom": 2.679}, "In": {"anions_around": 4.773, "median_bond_angstrom": 2.122}}, "largest_force_left_ev_angstrom": 0.043, "structure_from_learned_potential": {"lattice_angstrom": [[12.432, 0.0, 0.0], [0.0, 12.432, 0.0], [0.0, 0.0, 12.432]], "sites_fractional": [["O", 0.4137, 0.7915, 0.7012], ["Ba", 0.0997, 0.5944, 0.9468], ["Ba", 0.7427, 0.19, 0.8712], ["Ba", 0.4035, 0.7132, 0.4827], ["O", 0.3583, 0.0129, 0.7455], ["O", 0.0037, 0.9412, 0.4672], ["In", 0.3044, 0.6664, 0.7519], ["Ba", 0.3696, 0.2299, 0.402], ["Ba", 0.2107, 0.4182, 0.5963], ["In", 0.9967, 0.5746, 0.7025], ["O", 0.8213, 0.5612, 0.6792], ["O", 0.1594, 0.5896, 0.7489], ["Ba", 0.709, 0.008, 0.1063], ["In", 0.8686, 0.9713, 0.3847], ["O", 0.6757, 0.6079, 0.8373], ["O", 0.0043, 0.1735, 0.305], ["O", 0.8265, 0.3154, 0.6908], ["O", 0.7285, 0.3301, 0.3714], ["Ba", 0.6902, 0.218, 0.5527], ["O", 0.7111, 0.8149, 0.7398], ["In", 0.3583, 0.596, 0.0176], ["Ba", 0.8915, 0.3872, 0.0302], ["O", 0.3769, 0.258, 0.725], ["O", 0.9533, 0.2248, 0.9114], ["O", 0.0958, 0.7403, 0.3042], ["In", 0.4717, 0.1311, 0.6859], ["O", 0.2408, 0.6966, 0.085], ["In", 0.2996, 0.9379, 0.6073], ["O", 0.3625, 0.227, 0.9913], ["Ba", 0.1965, 0.9232, 0.3419], ["O", 0.1391, 0.2685, 0.1275], ["O", 0.4312, 0.6219, 0.8692], ["In", 0.8482, 0.2358, 0.2987], ["O", 0.4719, 0.5618, 0.1351], ["In", 0.5599, 0.7084, 0.7617], ["O", 0.5808, 0.0711, 0.9467], ["O", 0.7832, 0.1092, 0.3983], ["Ba", 0.9875, 0.7911, 0.1306], ["O", 0.1353, 0.933, 0.1433], ["In", 0.4499, 0.0974, 0.0457], ["O", 0.5792, 0.6442, 0.5991], ["In", 0.1746, 0.6182, 0.229], ["In", 0.3976, 0.8842, 0.8528], ["O", 0.5049, 0.1365, 0.5233], ["In", 0.5096, 0.491, 0.5805], ["O", 0.7264, 0.8738, 0.4184], ["Ba", 0.0513, 0.7344, 0.5005], ["O", 0.7984, 0.9862, 0.9118], ["O", 0.7634, 0.5048, 0.1513], ["Ba", 0.4558, 0.3918, 0.8484], ["O", 0.2537, 0.7937, 0.871], ["O", 0.0332, 0.5226, 0.5501], ["In", 0.1024, 0.3243, 0.2838], ["O", 0.9216, 0.7333, 0.9319], ["O", 0.6031, 0.3915, 0.6717], ["O", 0.0186, 0.5767, 0.1441], ["O", 0.281, 0.4551, 0.9772], ["O", 0.5257, 0.0858, 0.1915], ["O", 0.4119, 0.3361, 0.2161], ["Ba", 0.5629, 0.0036, 0.3776], ["O", 0.9683, 0.4709, 0.8375], ["O", 0.3701, 0.5378, 0.6589], ["O", 0.4066, 0.8784, 0.3638], ["O", 0.9431, 0.7385, 0.6919], ["O", 0.2201, 0.4551, 0.2325], ["Ba", 0.4259, 0.8014, 0.1831], ["In", 0.2052, 0.8959, 0.0002], ["Ba", 0.2194, 0.1688, 0.8377], ["In", 0.8924, 0.5413, 0.2462], ["O", 0.6283, 0.0785, 0.7202], ["Ba", 0.0692, 0.1454, 0.5123], ["In", 0.3888, 0.4916, 0.2792], ["O", 0.1011, 0.262, 0.6886], ["Ba", 0.6257, 0.3398, 0.192], ["O", 0.3654, 0.9517, 0.0092], ["Ba", 0.7584, 0.7328, 0.5588], ["O", 0.1118, 0.0022, 0.9131], ["Ba", 0.9619, 0.9165, 0.8117], ["In", 0.6543, 0.9518, 0.8332], ["O", 0.3283, 0.6437, 0.3079], ["Ba", 0.6468, 0.6257, 0.0404], ["O", 0.8541, 0.9018, 0.2307], ["In", 0.7313, 0.4507, 0.7685], ["O", 0.8007, 0.2133, 0.1371], ["O", 0.2318, 0.8026, 0.5534], ["O", 0.6339, 0.7941, 0.1728], ["O", 0.2521, 0.0594, 0.5098], ["In", 0.2873, 0.3382, 0.0992], ["O", 0.9487, 0.3951, 0.3058], ["O", 0.833, 0.6508, 0.3594], ["O", 0.1819, 0.2966, 0.4259], ["Ba", 0.8548, 0.4453, 0.5009], ["In", 0.8181, 0.6968, 0.8093], ["Ba", 0.0176, 0.1121, 0.0858], ["O", 0.4429, 0.4433, 0.4358], ["In", 0.7479, 0.7758, 0.2848], ["O", 0.7008, 0.3861, 0.9193], ["O", 0.5498, 0.8294, 0.8895], ["In", 0.9727, 0.3133, 0.7737]]}, "structure_after_r2scan": {"lattice_angstrom": [[12.678, 0.155, -0.232], [0.155, 12.237, 0.21], [-0.232, 0.21, 12.302]], "sites_fractional": [["O", 0.4303, 0.7931, 0.6914], ["Ba", 0.1, 0.57, 0.9548], ["Ba", 0.7336, 0.1823, 0.8691], ["Ba", 0.409, 0.693, 0.4818], ["O", 0.3652, 0.0092, 0.7257], ["O", 0.0227, 0.9366, 0.4645], ["In", 0.2977, 0.6718, 0.7235], ["Ba", 0.3631, 0.2408, 0.3922], ["Ba", 0.2022, 0.4081, 0.6115], ["In", 0.9934, 0.5705, 0.7084], ["O", 0.818, 0.5564, 0.6879], ["O", 0.156, 0.5912, 0.7495], ["Ba", 0.7029, 0.0187, 0.1157], ["In", 0.8818, 0.9727, 0.3911], ["O", 0.6806, 0.5995, 0.8489], ["O", 0.017, 0.1802, 0.2895], ["O", 0.8194, 0.3118, 0.6962], ["O", 0.7364, 0.327, 0.3784], ["Ba", 0.6982, 0.2106, 0.5572], ["O", 0.7047, 0.8086, 0.7449], ["In", 0.3527, 0.6275, 0.9864], ["Ba", 0.8719, 0.3861, 0.0302], ["O", 0.3711, 0.2606, 0.7208], ["O", 0.9342, 0.2133, 0.9195], ["O", 0.0913, 0.7456, 0.3075], ["In", 0.4701, 0.1367, 0.679], ["O", 0.2253, 0.7098, 0.0746], ["In", 0.3286, 0.9267, 0.5761], ["O", 0.35, 0.2247, 0.9909], ["Ba", 0.187, 0.9273, 0.3372], ["O", 0.1394, 0.2888, 0.1199], ["O", 0.4374, 0.6039, 0.8436], ["In", 0.861, 0.2409, 0.3054], ["O", 0.4601, 0.6032, 0.1206], ["In", 0.5594, 0.6949, 0.7618], ["O", 0.572, 0.0697, 0.9502], ["O", 0.8421, 0.125, 0.438], ["Ba", 0.9857, 0.8045, 0.1188], ["O", 0.1447, 0.9373, 0.1353], ["In", 0.4405, 0.0899, 0.0423], ["O", 0.583, 0.6217, 0.6043], ["In", 0.1742, 0.6328, 0.2265], ["In", 0.403, 0.8807, 0.8402], ["O", 0.5057, 0.1524, 0.5166], ["In", 0.5026, 0.474, 0.5805], ["O", 0.739, 0.8889, 0.4232], ["Ba", 0.0608, 0.7299, 0.5105], ["O", 0.787, 0.9729, 0.9278], ["O", 0.7639, 0.5209, 0.1537], ["Ba", 0.4552, 0.3839, 0.8599], ["O", 0.284, 0.7667, 0.875], ["O", 0.0252, 0.5151, 0.5574], ["In", 0.1044, 0.3372, 0.2783], ["O", 0.9249, 0.7263, 0.931], ["O", 0.5946, 0.3734, 0.6815], ["O", 0.0186, 0.5889, 0.1481], ["O", 0.2897, 0.472, 0.9732], ["O", 0.4956, 0.0461, 0.197], ["O", 0.421, 0.3532, 0.2011], ["Ba", 0.5582, 0.0015, 0.3923], ["O", 0.973, 0.4573, 0.8415], ["O", 0.3581, 0.539, 0.6284], ["O", 0.4041, 0.8912, 0.4233], ["O", 0.9326, 0.7364, 0.6883], ["O", 0.2255, 0.4675, 0.2292], ["Ba", 0.4264, 0.8227, 0.1866], ["In", 0.2075, 0.8748, 0.9951], ["Ba", 0.2292, 0.1417, 0.8268], ["In", 0.8967, 0.5528, 0.2459], ["O", 0.6208, 0.0687, 0.7206], ["Ba", 0.0725, 0.1451, 0.5084], ["In", 0.3915, 0.5104, 0.261], ["O", 0.0915, 0.2438, 0.6989], ["Ba", 0.6326, 0.3633, 0.2065], ["O", 0.3573, 0.9498, 0.9913], ["Ba", 0.749, 0.7299, 0.5634], ["O", 0.109, 0.9746, 0.8975], ["Ba", 0.9457, 0.9144, 0.8084], ["In", 0.6475, 0.9411, 0.8416], ["O", 0.3284, 0.6644, 0.2962], ["Ba", 0.6385, 0.6519, 0.0435], ["O", 0.8585, 0.9092, 0.234], ["In", 0.7217, 0.446, 0.7691], ["O", 0.7867, 0.2181, 0.1525], ["O", 0.243, 0.7808, 0.5829], ["O", 0.6286, 0.8077, 0.1925], ["O", 0.2522, 0.0587, 0.4978], ["In", 0.2878, 0.3483, 0.0929], ["O", 0.9499, 0.4, 0.3063], ["O", 0.8347, 0.6515, 0.3663], ["O", 0.1815, 0.3082, 0.4264], ["Ba", 0.8498, 0.4507, 0.5019], ["In", 0.8168, 0.6875, 0.8133], ["Ba", 0.0325, 0.1168, 0.0849], ["O", 0.4633, 0.4566, 0.4159], ["In", 0.7565, 0.7862, 0.2918], ["O", 0.6945, 0.3745, 0.922], ["O", 0.5484, 0.817, 0.8997], ["In", 0.9663, 0.2996, 0.7797]]}, "notes_on_the_results": {"known_limit": "Against 12 measured cases on GaN and SiC, ten of this method's conduction edges were within about 0.8 eV, as often high as low. MgO's was about 3 eV too low, and that of an oxide of Al and Ti 1.5 eV too high. So a change in the barrier for electrons between insulators was no better than predicting none. "}, "run_times": ["r²SCAN and HSE06 on the channel's crystal in our DFT code (8 atoms): 8 s on 16 vCPUs (Intel Xeon).", "melt, quench and vibrations of the glass with PET-MAD, 6 runs (99 atoms): 1,519 to 2,910 s each on 4 vCPUs (AMD EPYC).", "r²SCAN relaxation of the glass in our DFT code, 6 runs (99 atoms): 321 to 1,071 s each on 16 vCPUs (AMD EPYC, Intel Xeon).", "levels of the glass in our DFT code, once with HSE06 and twice with dielectric-dependent PBE0, 6 runs (99 atoms): 305 to 490 s each on 16 vCPUs (AMD EPYC).", "melt and quench of the insulator on the channel with PET-MAD, 10 runs (279 atoms): 739 to 1,458 s each on 16 vCPUs (AMD EPYC, Intel Xeon).", "r²SCAN relaxation of the stack in our DFT code, 10 runs (375 atoms): 306 to 617 s each on 16 vCPUs (AMD EPYC, Intel Xeon)."]}